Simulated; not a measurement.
{"formula": "Ag3Zn2Al", "space_group": "Cmmm", "property": "optical response and colour of a metal", "method": {"name": "r²SCAN", "program": "dft", "known_error": "In our tests on 21 metals, its reflectance near 633 nm missed the measured one by 4 percentage points in the median, but by 19 to 28 in copper, TiN and AuAl₂, and in an earlier test by 38 in VN."}, "notes": ["The spectrum is that of independent particles, without local fields or spin–orbit coupling. The free electrons' damping isn't calculated, but taken as 0.1 eV. The transitions between bands are smeared by 0.1 eV, and their lifetimes, which would smooth peaks and dips, are left out.", "A reflectance is a flat surface's at normal incidence, and the colour is that of its mirror reflection in daylight. They and ε are means over polarisations. The film is free-standing and has that mean ε, and the sunlight is AM1.5G. The sphere is far smaller than the wavelength, and a value for a range is a mean over photon energy. The dip is the lowest clear local minimum from 390 to 750 nm, and its place is only rough.", "r²SCAN puts the filled d bands of Ag too high, so any transitions from them begin too low, in a true metal by some tenths of an eV.", "The lowest plasmon is taken as the first energy at which ε₁ rises through zero with an ε₂ under 2, or under 5 if that zero is sharp. The strongest peak of energy loss can lie far higher. Over 8 eV ε₁ often grazes zero, so the plasmon can be many eV wide, and another zero could have counted. Its energy hasn't been tested against measurement."], "values": {"unscreened_plasma_energy_of_free_electrons_eV": 7.95, "least_unscreened_plasma_energy_over_polarisations_eV": 7.55, "polarisation_of_plasmon_and_onset": "along a", "lowest_plasmon_eV": 11.22, "interband_onset_eV": null, "reflectance_percent": {"450 nm": 65, "550 nm": 64, "633 nm": 62, "650 nm": 62}, "permittivity_at_633_nm": {"ε1": -7.5, "ε2": 20}, "dip_in_reflectance": {"wavelength_nm": 670, "reflectance_percent": 61}, "interband_ε2": {"0.5 eV": 74, "0.75 eV": 17, "1 eV": 6.0, "1.25 eV": 4.3, "1.5 eV": 8.9, "2 eV": 19, "3 eV": 13, "5 eV": 2.4}, "plasmonic_quality_−ε1/ε2_at_633_nm": 0.37, "colour_CIELAB": {"L*": 84, "a*": -1, "b*": -1, "C*": 2}, "sunlight_absorbed_by_an_opaque_piece_percent": 25, "daylight_through_a_10_nm_film_percent": 21, "width_of_hyperbolic_range_eV": 0.0, "absorption_of_a_small_sphere_in_water_um2_per_um3": {"400 to 700 nm": 14, "700 to 1350 nm": 4.3}, "mean_interband_ε2_from_800_to_2500_nm": 15}, "structure": {"cell": {"a": 4.407, "b": 13.229, "c": 6.448}, "sites": [["Ag", "4k", 0, 0, 0.2505], ["Ag", "8n", 0, 0.3334, 0.2466], ["Zn", "2b", 0.5, 0, 0], ["Zn", "2c", 0.5, 0, 0.5], ["Zn", "4i", 0, 0.1654, 0], ["Al", "4j", 0, 0.1674, 0.5]], "relaxed_in": "r²SCAN", "starting_structure": "a calculated one from the Alexandria database"}, "ground_state": {"method": "r²SCAN", "program": "dft", "energy_above_hull_meV_per_atom": 23, "magnetic_order": "none"}, "notes_on_the_results": {"notes": ["The free electrons' plasma energy is 7.95 eV (8.4 along a, 7.9 along b and 7.5 along c). The plasmon is given for light polarised along a, where the crystal conducts best. That polarisation's ε₁ first rises through zero at 7.39 eV, but with an ε₂ of 2.5 that is too damped to count as a plasmon. With such a loss a zero counts only if its width is under a fifth of its energy, and this one's width is more than that energy. The lowest zero that is sharp, or has little loss, is the plasmon at 11.22 eV.", "Up to 8 eV, the mean ε₂ of the transitions between bands has a local peak of 20 at 2.1 eV. For light polarised along a, the ε₂ of the transitions between bands is already over 1 at 0.3 eV, the lowest energy that is looked at, so no onset is given. A clear window, in which it stays under 1 just above the plasmon, is looked for only where the plasmon lies under 5 eV.", "At 633 nm, depending on the polarisation, it reflects 61% along a, 61% along b and 64% along c, a contrast of 3 points.", "The absorption of a small sphere of it in water has no strong, clear peak between 0.5 and 5 eV, but rises to 214 μm² per μm³ by 5 eV. The sphere's plasmon needs ε₁ near −3.5 and a small ε₂.", "From 7.39 eV to 7.52 eV, ε₁ is negative for one polarisation and positive for another. But to count as hyperbolic it has to be larger in size than ε₂ in both, and no such range is 0.05 eV wide. Within that stretch it comes nearest at 7.48 eV, where ε is 0.05 + 2.5i along a, 0.04 + 2.5i along b and −0.05 + 2.3i along c."]}, "run_times": {"this_property": ["r²SCAN single point with independent-particle optics (12 atoms, 320 k-points, 80-point k-mesh for the optics, 143 bands, k·p interpolation between the k-points): 1.9 min on 4 vCPUs (Intel Xeon)."]}}